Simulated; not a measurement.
{"film": "amorphous In–Ga–Sn oxide (In:Ga:Sn = 1:1:1)", "atoms_in_a_cell": {"In": 19, "Ga": 19, "Sn": 19, "O": 95}, "method": "Plane-wave PAW calculations in our DFT code, on periodic amorphous cells of 52 to 72 metal atoms, which a learned potential quenched and r²SCAN relaxed. The other methods are single points there, and the nuclei are at rest. DD-PBE0 has 1/ε∞ of exact exchange, and HISS is a double range-separated hybrid. DD-RSH-CAM has Thomas and Fermi's range here, counting any filled outer d shells, which isn't fitted to ε(q) as the published method's is. In the gaps that share is 0.269 and that range 1.28 Å⁻¹, while for ε∞ DD-PBE0's share is 1.11 over r²SCAN's ε∞ of the cell. The structures are from the one k-point (¼, ¼, ¼), and the levels and masses from a 2×2×2 mesh that includes Γ. Permittivities are by perturbation theory, with the field on a shifted 2×2×2 mesh in r²SCAN, and at that one k-point in DD-PBE0, which lowered a hybrid's ε∞ by 1% in a cell of InGaZnO₄. The middle of the smooth cutoff is at 540 eV, or 510 in the hybrids and 570 in TASK, and the ageing's trials were at 330.", "film's_making": "The film is modelled by 6 cubic and periodic cells of 152 atoms, with no surface and no hydrogen of their own. They're fully oxidised (In at +3, Ga at +3, Sn at +4), so no cation dopes them, and they have no carriers. A learned potential cooled each from a melt, at 30 K/ps from 1,900 to 700 K, at no pressure. Its cations began mixed at random, and cells so small can't show whether they would separate. r²SCAN relaxed the cells to zero pressure, though a cube keeps a shear stress, mostly of 1 to 2 GPa, and aged them: it put a vacancy (neutral, and +2) or a proton at each O, or a hydride beside each metal atom, relaxed, undid that and relaxed again, and kept forms that were over 0.04 eV lower with no O–O or metal–metal bond. A wider search can still find lower ones. A sputtered or ALD film isn't made so, and its structure may differ.", "definitions": "The gap is from the highest filled level to the lowest empty one. The former is a localised tail state, so it isn't a Tauc gap. An edge's zero is the electrostatic potential within 0.5 Å of the O nuclei, less the free atom's, as a mean. It depends on the PAW datasets, so only changes between films in one method mean anything. Those aren't band offsets, since the zero moves with O's neighbours, as a core level does. The mass is the mean of three at the conduction band's minimum, with no carriers. The ions' part is harmonic and at fixed strain, and one soft mode can raise it greatly, so a film's is its cells' median. A metal atom is bonded to each O within 2.65 Å for In, 2.4 Å for Ga and 2.6 Å for Sn. The number of atoms that a state is spread over is the inverse of the sum of their shares' squares. Bragg strength is the mean of the three largest |⟨exp(ik·r)⟩|², and crystal-like atoms are counted by Steinhardt's q₆, each for the more ordered of the cations and the anions. A cell that passed 0.35 or 25% was dropped.", "known_errors": "The following tests are of the same methods in amorphous In–Ga–Zn oxides, and not in this film. In one cell of InGaZnO₄, Γ alone gave gaps within 0.05 eV (1.1%) of this mesh's in r²SCAN, TASK, HSE06, PBE0, DD-RSH-CAM and G₀W₀, and finer meshes raised r²SCAN's ε∞ by 0.4%. G₀W₀'s gap there, at Γ, was 21% wider from HSE06 than from r²SCAN. Before any ageing, eight cells of InGaZnO₄ that were three times as large had mean gaps at Γ 11 ± 4% narrower in r²SCAN and 7 ± 2% in HSE06 than eight of 168 atoms (with standard errors). So the gap isn't converged in size, probably since a larger cell holds a deeper tail state. In r²SCAN those cells were 1.3 ± 0.8% denser, and their mean bonds 0.1 to 0.2% longer. For ten cells drawn at random across the films, r²SCAN in VASP (at 600 eV, with its own PAW datasets) gave gaps at Γ 1.2 to 2.7% narrower than our DFT code's, and pressures of 0.8 to 1.1 GPa, which our DFT code's stiffnesses turn into 0.8 to 1.2% more volume. With harder datasets, at 750 eV and Γ alone, one of them had −0.6 GPa.", "lab_check": "Measured amorphous oxides with Sn, Si or Mg were compared with the nearest of our films, or with a mean of two. Films with W, Al, Hf or any other added cation weren't checked, nor were any masses, edges or permittivities. Four densities, of In–Si and In–Sn oxides, were 7.2% off in r²SCAN (root mean square), and their changes by 60% of the measured ones, which misses our bars of 5 and 50%. In–Si's three were 5 to 9% too high and In–Sn's 4% too low, but they were measured in different ways. With no bar set, ours were 16 and 21% denser than an ALD Sn–Zn oxide and SnO₂ from solution. The peaks of nine In–O, Sn–O and Zn–O bond lengths were 0.8% off (root mean square), within our bar of 2%. Against six measured gaps of oxides with Sn or Mg, HSE06's were 17 to 45% too narrow (31% on average), which misses our bar of 15%, r²SCAN's 63% and TASK's 36%, while DD-RSH-CAM's were on average 18% too wide. HISS's and DD-PBE0's were 12 and 15% off, either way (root mean squares). No method gave the changes from film to film better than guessing none, though the papers' ways of reading a gap differ by about as much as their films do. A measured gap is an extrapolated onset, which leaves out the tail states that set these.", "network_in_r²SCAN": {"percent_of_atoms_by_their_number_of_bonds": {"In": {"4": 3, "5": 32, "6": 61, "7": 3, "8": 1}, "Ga": {"4": 59, "5": 38, "6": 4}, "Sn": {"4": 1, "5": 25, "6": 74}, "O": {"2": 3, "3": 78, "4": 19}}, "bonds'_quartiles_Å": {"In–O": [2.109, 2.165, 2.251], "Ga–O": [1.844, 1.879, 1.93], "Sn–O": [2.021, 2.063, 2.108]}, "percent_of_linked_polyhedra_that_share": {"a corner": 77, "an edge": 23, "a face": 0}, "radius_of_a_cell's_widest_void_to_the_nuclei_Å": 2.6, "Bragg_strength": 0.22, "percent_of_crystal-like_atoms": 2, "mean_Bader_charges_e": {"In": 1.97, "Ga": 1.96, "Sn": 2.55, "O": -1.3}}, "edge_states_in_HSE06": {"highest_filled": {"atoms_that_it_is_spread_over": 7, "percent_on": {"In": 2, "Ga": 1, "Sn": 1, "O": 95}}, "lowest_empty": {"atoms_that_it_is_spread_over": 133, "percent_on": {"In": 18, "Ga": 10, "Sn": 18, "O": 54}}}, "warnings_on_these_values": ["permittivities: soft_polar_mode (in 6 of 6 cells)", "DD-PBE0's ε∞: coarse_field_mesh (in 6 of 6 cells)"], "values": {"gap, in eV": {"mean": {"r²SCAN": 1.46, "TASK": 2.39, "HSE06": 2.48, "HISS": 3.46, "DD-PBE0": 3.37, "DD-RSH-CAM": 4.1}, "standard_deviation_over_cells": {"r²SCAN": 0.09, "TASK": 0.11, "HSE06": 0.08, "HISS": 0.09, "DD-PBE0": 0.08, "DD-RSH-CAM": 0.08}}, "valence edge against a reference at the O atoms, in eV": {"mean": {"r²SCAN": -10.32, "TASK": -10.85, "HSE06": -11.07, "HISS": -12.12, "DD-PBE0": -11.62, "DD-RSH-CAM": -12.35}, "standard_deviation_over_cells": {"r²SCAN": 0.06, "TASK": 0.07, "HSE06": 0.06, "HISS": 0.06, "DD-PBE0": 0.06, "DD-RSH-CAM": 0.07}}, "conduction edge against a reference at the O atoms, in eV": {"mean": {"r²SCAN": -8.86, "TASK": -8.46, "HSE06": -8.59, "HISS": -8.66, "DD-PBE0": -8.25, "DD-RSH-CAM": -8.26}, "standard_deviation_over_cells": {"r²SCAN": 0.04, "TASK": 0.05, "HSE06": 0.04, "HISS": 0.05, "DD-PBE0": 0.04, "DD-RSH-CAM": 0.05}}, "electron's effective mass, in m₀": {"mean": {"r²SCAN": 0.23, "TASK": 0.28, "HSE06": 0.248}, "standard_deviation_over_cells": {"r²SCAN": 0.005, "TASK": 0.006, "HSE06": 0.005}}, "optical permittivity ε∞": {"mean": {"r²SCAN": 4.1, "DD-PBE0": 3.72}, "standard_deviation_over_cells": {"r²SCAN": 0.04, "DD-PBE0": 0.04}}, "ions' part of the static permittivity": {"median": {"r²SCAN": 10.0}, "standard_deviation_over_cells": {"r²SCAN": 1.2}}, "density, in g/cm³": {"mean": {"r²SCAN": 6.24}, "standard_deviation_over_cells": {"r²SCAN": 0.08}}, "mean In–O bond, in Å": {"mean": {"r²SCAN": 2.193}, "standard_deviation_over_cells": {"r²SCAN": 0.008}}, "mean Ga–O bond, in Å": {"mean": {"r²SCAN": 1.903}, "standard_deviation_over_cells": {"r²SCAN": 0.008}}, "mean Sn–O bond, in Å": {"mean": {"r²SCAN": 2.075}, "standard_deviation_over_cells": {"r²SCAN": 0.009}}, "mean number of bonds of In": {"mean": {"r²SCAN": 5.67}, "standard_deviation_over_cells": {"r²SCAN": 0.14}}, "mean number of bonds of Ga": {"mean": {"r²SCAN": 4.45}, "standard_deviation_over_cells": {"r²SCAN": 0.11}}, "mean number of bonds of Sn": {"mean": {"r²SCAN": 5.73}, "standard_deviation_over_cells": {"r²SCAN": 0.15}}, "mean number of bonds of O": {"mean": {"r²SCAN": 3.17}, "standard_deviation_over_cells": {"r²SCAN": 0.05}}}, "ageing_in_r²SCAN": {"trials": 2727, "distinct_lower_forms_found,_summed_over_their_rounds": 5, "lower_forms_taken": 3, "each_cell's_fall_in_energy_eV": [0.25, 0.16, 0.0, 0.0, 0.0, 0.2], "like_trials_afterwards_at_random_sites": 144, "falls_of_over_0.04_eV_in_those": []}, "note_on_the_runs": "A run of the ageing, or of its test, holds up to about 50 relaxations, of which only the longest gives the steps and atoms below. A figure in a warning there is one run's.", "run_times": ["anneals by molecular dynamics, and relaxations with a learned potential, and not DFT, 3 runs (152 atoms): 97 to 935 s each on one shared H100.", "r²SCAN relaxation of the atoms and the volume, in our DFT code, 9 runs (152 atoms): 40 to 99 s each on 16 vCPUs (AMD EPYC, Intel Xeon).", "rough r²SCAN relaxations that age the cell, in our DFT code, 911 runs (151 to 153 atoms): 80 to 3,449 s each on 8 vCPUs (AMD EPYC, Intel Xeon).", "r²SCAN relaxations of the ageing's lower forms, in our DFT code, 3 runs (152 atoms): 70 to 466 s each on 16 vCPUs (Intel Xeon).", "permittivities by perturbation theory, in r²SCAN and then DD-PBE0, in our DFT code, 6 runs (152 atoms): 67 to 109 s each on one H100.", "single points in r²SCAN, TASK, HSE06, HISS, DD-PBE0, DD-RSH-CAM, with the search for lower states, in our DFT code, 3 runs (152 atoms): 3,377 to 11,323 s each on 32 vCPUs (AMD EPYC, Intel Xeon).", "effective masses by perturbation theory, in r²SCAN, TASK and HSE06, in our DFT code, 3 runs (152 atoms): 648 to 1,281 s each on 32 vCPUs (Intel Xeon).", "r²SCAN relaxations that test the cell's ageing, in our DFT code, 6 runs (151 to 153 atoms): 1,230 to 1,925 s each on 16 vCPUs (AMD EPYC).", "effective masses by perturbation theory, in r²SCAN, TASK and HSE06, in our DFT code, 3 runs (152 atoms): 25 to 28 s each on one H100.", "single points in r²SCAN, TASK, HSE06, HISS, DD-PBE0, DD-RSH-CAM, with the search for lower states, in our DFT code, 3 runs (152 atoms): 145 to 176 s each on one H100."]}